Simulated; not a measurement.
{"formula": "Ba3EuRu2O9", "space_group": "P6_3/mmc", "property": "magnetic ground state among collinear orders", "method": {"name": "r²SCAN", "program": "dft", "known_error": "On compounds whose moments are Eu's in our tests, it told rightly whether a magnet has a net moment or is an antiferromagnet in 40 of 65, gave a net moment to 25 of the 51 antiferromagnets, and gave moments to all 6 that have no magnetic order. Its competing phases and elements may have used one too. Put on one zero, their energies agreed within 0.13 meV per atom in nine of ten, but about one magnetic run in fifty ended in another state."}, "notes": ["The moments are spins alone, and a site's is that within a sphere whose radius is about 0.4 of its atom's shortest bond. That holds only a third to three quarters of a 4d or 5d ion's spin.", "A label such as O1 counts that element's sites, in the structure's order.", "r²SCAN puts Eu's filled 4f levels too high, which narrows the gap of a compound of divalent Eu or closes it, and its volume can be 5% too small. It also binds trivalent Eu too weakly, by about 0.6 eV for each Eu atom beyond its usual error, in our test against measurement.", "Without a U, r²SCAN can turn an insulating oxide or halide with moments into a metal.", "r²SCAN can give a metal moments that are too large, or that the real one lacks, and can choose the wrong order."], "caution": "Some of these results are doubtful; see the notes after them.", "structure": {"cell": {"a": 5.938, "c": 14.748}, "sites": [["Ba", "2b", 0, 0, 0.25], ["Ba", "4f", "1/3", "2/3", 0.1025], ["Eu", "2a", 0, 0, 0], ["Ru", "4f", "1/3", "2/3", 0.6619], ["O", "6h", 0.5125, 0.025, 0.25], ["O", "12k", 0.1774, 0.3548, 0.5918]], "relaxed_in": "r²SCAN", "starting_structure": "a calculated one from the Materials Project"}, "values": {"magnetic_order": "ferrimagnetic", "kind_of_order_is_decided_in_this_method": false, "net_moment_μB_per_formula_unit": 2.49, "magnetisation_T": 0.13, "site_moments_μB": {"Eu": [6.08, -6.08], "Ru": [1.35, 1.32, -1.29], "O1": [0.09, 0.0], "O2": {"from": -0.17, "to": 0.17}}, "spin_polarisation_at_fermi_level_percent": -2, "list_of_orders": [{"order": "spins opposed in none of the Ru–Ru pairs at 2.55 Å, 2/3 at 5.88 Å, none of the Eu–Eu pairs at 7.32 Å and 2/3 of the Eu–Ru pairs at 4.18 Å", "energy_meV_per_magnetic_atom": -30}, {"order": "spins opposed in none of the Ru–Ru pairs at 2.55 Å, all at 5.88 Å, all of the Eu–Eu pairs at 7.32 Å and half of the Eu–Ru pairs at 4.18 Å", "energy_meV_per_magnetic_atom": -25}, {"order": "spins opposed in none of the Ru–Ru pairs at 2.55 Å, all at 5.88 Å, none of the Eu–Eu pairs at 7.32 Å and half of the Eu–Ru pairs at 4.18 Å", "energy_meV_per_magnetic_atom": -24}, {"order": "Eu opposed to Ru (spins opposed in none of the Ru–Ru pairs at 2.55 Å, none at 5.88 Å, none of the Eu–Eu pairs at 7.32 Å and all of the Eu–Ru pairs at 4.18 Å)", "energy_meV_per_magnetic_atom": -23}, {"order": "the ground state's order (spins opposed in half of the Ru–Ru pairs at 2.55 Å, half at 5.88 Å, all of the Eu–Eu pairs at 7.32 Å and 3/4 of the Eu–Ru pairs at 4.18 Å)", "energy_meV_per_magnetic_atom": -20}, {"order": "spins opposed in all of the Ru–Ru pairs at 2.55 Å, none at 5.88 Å, all of the Eu–Eu pairs at 7.32 Å and all of the Eu–Ru pairs at 4.18 Å", "energy_meV_per_magnetic_atom": -15.3}, {"order": "parallel spins", "energy_meV_per_magnetic_atom": 0}]}, "ground_state": {"method": "r²SCAN", "program": "dft", "energy_above_hull_meV_per_atom": 0}, "notes_on_the_results": {"notes": ["By their coarse meshes of k-points, the list's energies can be several meV off.", "The polarisation is averaged over about 0.1 eV, and is negative since it favours the minority spin.", "Its Eu has a moment of about 6 μB, which marks it as trivalent, or nearly so. The real trivalent ion has no moment in its ground state, since its orbital moment, which is left out here, cancels its spin. r²SCAN also puts its one empty majority-spin 4f level at or just above the Fermi level, which closes any real gap or makes it far too narrow.", "The magnetic order is undecided, since the lowest states are too close to rank with confidence. One of them has opposed spins and no net moment, and the values are for another. Ru spins are opposed in half of the Ru–Ru pairs at 2.60 Å. Eu spins are parallel out to 5.94 Å, and opposed in all of the Eu–Eu pairs at 7.37 Å and in all at 9.47 Å.", "No state is clearly lower than this one, of those found from 18 collinear starts. The list's distances and energies, per Eu or Ru atom, are from rougher runs with fewer k-points, on the structure relaxed from parallel spins. With the two compared states relaxed and with the full k-points, this state lies 31 meV per Eu or Ru atom below parallel spins. The list leaves out further states, from −22 up.", "The Ru ions lie on a symmetry axis and, by a rough count from the net moment, may have their d level partly filled, and no run started from a Jahn–Teller distortion that alternates from ion to ion. So r²SCAN could have missed a gap that needs such a distortion, or an order of the orbitals or charges.", "In its magnetic order, a distortion shifts atoms by up to 0.06 Å, which is averaged out in the structure that is given. Before that averaging, Eu has 6 O (3 at 2.27 and 3 at 2.28 Å).", "The minority spin has a gap of 0.11 eV, with the Fermi level within 0.05 eV of its lower edge.", "The ground state leaves out spin–orbit coupling, which is strong on Ru, and can change or remove the moments, and with them the order and any gap."]}}